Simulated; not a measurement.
{"formula": "AgVTeO6", "space_group": "P-31c", "property": "dielectric response", "method": {"name": "r²SCAN perturbation theory, at 0 K", "program": "dft", "known_error": "In our tests against measurements, in r²SCAN, electronic permittivities over 5, in transition metals' compounds, were typically 16% too high (12 crystals)."}, "notes": ["The indices and the reflectance, at normal incidence, hold well below the gap and above the vibrations, and the polarisability is by Clausius and Mossotti's relation. A single permittivity is a mean over directions, and the single index and the reflectance follow from the mean electronic permittivity. The principal indices are listed lowest first, and the birefringence is their spread.", "Tensors have x along a and y in the plane of a and b, and a Born tensor is that of the atom at its site's listed position, with a row for each direction of the field.", "The listed frequencies are harmonic, at Γ and transverse, with each degenerate set given once, and a negative one is imaginary. Stability away from Γ wasn't calculated.", "The values leave out spin–orbit coupling.", "The remaining notes are on the crystal's structure and ground state.", "r²SCAN puts Cu's and Ag's filled d levels too high, so such a compound's gap is typically 0.8 to 1.5 eV too narrow, and can close."], "caution": "Some of these results are doubtful; see the notes after them.", "structure": {"cell": {"a": 5.098, "c": 10.062}, "sites": [["Ag", "2b", 0, 0, 0], ["V", "2c", "1/3", "2/3", 0.25], ["Te", "2d", "2/3", "1/3", 0.25], ["O", "12i", 0.0067, 0.3863, 0.1445]], "relaxed_in": "r²SCAN", "starting_structure": "a calculated one from the Alexandria database"}, "values": {"static_permittivity": null, "electronic_permittivity": 8.12, "ionic_permittivity": null, "refractive_index": 2.85, "principal_refractive_indices": [2.571, 2.98, 2.98], "birefringence": 0.409, "reflectance_below_the_gap": 0.231, "electronic_polarisability_Å3_per_formula_unit": 19.0, "static_permittivity_tensor": null, "electronic_permittivity_tensor": [[8.88, 0, 0], [0, 8.88, 0], [0, 0, 6.61]], "born_charges_e": [{"site": "Ag", "mean": 1.33, "tensor": [[1.4, -0.19, 0], [0.19, 1.4, 0], [0, 0, 1.19]]}, {"site": "V", "mean": 6.56, "tensor": [[7.52, 0, 0], [0, 7.52, 0], [0, 0, 4.64]]}, {"site": "Te", "mean": 5.11, "tensor": [[6.84, 0, 0], [0, 6.84, 0], [0, 0, 1.64]]}, {"site": "O", "mean": -2.17, "tensor": [[-2.67, -1.08, -0.22], [-1.55, -2.58, -0.4], [-0.4, -0.66, -1.25]]}], "infrared_active_frequencies_cm-1": [-104, 80, 98, 105, 183, 255, 299, 351, 420, 489, 542, 568, 593, 682], "permittivity_that_each_adds": null, "other_optical_frequencies_cm-1": [-65, 39, 86, 100, 202, 263, 298, 301, 306, 350, 425, 483, 558, 561, 644, 647, 652, 675, 684, 687], "highest_polar_longitudinal_frequency_cm-1": 691}, "ground_state": {"method": "r²SCAN", "program": "dft", "energy_above_hull_meV_per_atom": 36, "magnetic_order": "none"}, "notes_on_the_results": {"notes": ["The least direct gap is only 0.42 eV in r²SCAN, whose gaps are usually too narrow, so the electronic permittivity and the figures that grow with it may be too large. In our tests r²SCAN's ε∞ was 7% above measurement in GaAs, but 29% in Cu₂O, whose band edge has d states.", "The static permittivity is too unsure to count as a result. A vibration at Γ is imaginary, at 104i cm⁻¹, so in r²SCAN the crystal would distort, unless zero-point motion or heat holds it. The ions' response holds only at a minimum. Moving the atoms along the vibration at 104i cm⁻¹ would lower the space group to P31c. From the electrons and the real vibrations alone, the static permittivity would be 27.2 in the plane of a and b and 8.40 along c, with a mean of 20.9. That leaves out a polar vibration that came out imaginary or at zero, so a real crystal's value may be far higher for a field along that vibration's dipole.", "The lowest optical vibration's kinetic energy is 51% V and 40% Te, and the highest one's 100% O.", "With so narrow a gap the electronic permittivity can be far off.", "The structure's symmetry forbids piezoelectricity."]}, "run_times": {"this_property": ["r²SCAN DFPT Γ-point phonons, permittivity and Born charges with their ground state (18 atoms, 256 k-points, further k-points of its own for the field's response): 2.1 min on 16 vCPUs (AMD EPYC)."]}}